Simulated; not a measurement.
{"formula": "Ti4TaIn", "space_group": "C2/m", "property": "plasma frequency and Fermi velocity", "method": {"name": "r²SCAN", "program": "The DFT code and BoltzTraP2 26.3.1", "known_error": "In our tests on 28 metals, its plasma frequencies missed the measured ones by 13% in the median and were mostly too high, most of all in the magnets Fe and FeSn, at 1.7 and 2.6 times the measured."}, "notes": ["BoltzTraP2 interpolated the bands from 4126 irreducible k-points. The sums over the Fermi surface are at 300 K, without spin–orbit coupling. The plasma frequency is Drude's, unscreened. All electrons are taken to have one mean free path λ, which isn't calculated. Correlations that make electrons heavier are left out.", "These are the figures of the magnetic order that is given, and can change much with that order.", "The remaining notes are on the crystal's structure and ground state.", "r²SCAN can give a metal moments that are too large, or that the real one lacks, and can choose the wrong order."], "caution": "The crystal's structure or ground state is in some doubt; see the notes after the results.", "structure": {"cell": {"a": 9.935, "b": 3.591, "c": 6.387, "beta": 109.18}, "sites": [["Ti", "4i", 0.3299, 0, 0.1551], ["Ti", "4i", 0.3309, 0, 0.6746], ["Ta", "2a", 0, 0, 0], ["In", "2c", 0, 0, 0.5]], "relaxed_in": "r²SCAN", "starting_structure": "a calculated one from the Alexandria database"}, "values": {"plasma_frequency_eV": 2.38, "rms_fermi_velocity_1e5_m_per_s": 1.96, "resistivity_times_mean_free_path_1e-16_ohm_m2": 18.2, "lowest_plasma_frequency_eV": 1.91, "highest_plasma_frequency_eV": 2.92, "resistivity_times_mean_free_path_along_best_axis_1e-16_ohm_m2": 12.6, "resistivity_times_mean_free_path_along_worst_axis_1e-16_ohm_m2": 26.9}, "ground_state": {"method": "r²SCAN", "program": "dft", "energy_above_hull_meV_per_atom": 50, "magnetic_order": "antiferromagnetic"}, "notes_on_the_results": {"notes": ["The plasma frequency is 2.92 eV along b, 2.19 at 6° from [10−1] and 1.91 at 21° from the normal to the ab plane, with a root mean square of 2.38. On their own k-mesh, these sums have 1.01 states per eV and atom at the Fermi level.", "The resistivity times λ is 12.6 × 10⁻¹⁶ Ω m² along b, 20.6 at 3° from [10−1] and 26.9 at 24° from the normal to the ab plane, with a harmonic mean of 18.2.", "The remaining notes are on the crystal's structure and ground state.", "In its magnetic order, a distortion strains the crystal by up to 0.3%, which is averaged out in the structure that is given."]}, "run_times": {"this_property": ["r²SCAN single point with band energies, 13 runs (12 atoms, 432 k-points, spin-polarised): from 53 s (bands at 190 k-points) to 1.9 min (bands at 743 k-points) on 16 vCPUs (AMD EPYC), summing to 19 min.", "BoltzTraP2, band interpolation and Boltzmann transport, 3 runs (12 atoms, 22 bands): from 4 s (190 irreducible k-points) to 14 s (1,486 irreducible k-points) on 4 vCPUs (AMD EPYC), summing to 23 s.", "BoltzTraP2, band interpolation and Boltzmann transport (12 atoms, 22 bands, 4,126 irreducible k-points): 43 s on 32 vCPUs (Intel Xeon).", "Together these used 5.3 vCPU-hours."]}}